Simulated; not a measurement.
{"formula": "Y6WO12", "space_group": "R-3", "property": "refractive index and optical absorption", "method": {"name": "r²SCAN by independent particles, moved to HSE06's gap, without excitons, local fields, phonons or spin–orbit coupling", "program": "dft", "known_error": "In our tests on 54 crystals with direct gaps over 1.2 eV, it missed the refractive index measured below the gap by 3% on average, while Abbe numbers were about a quarter too high, and absorption near the edge was often only half the measured."}, "notes": ["If p, d or f levels of W form a band edge, spin–orbit coupling mixes them, which can brighten a weak or forbidden transition, though not one that parity forbids.", "The onsets share the error of HSE06's gap. In our tests on 35 oxides of early transition metals to which it gave over 4 eV, HSE06's gap was always wider than the measured one, mostly an edge of absorption, by 1.0 eV on average.", "Coordinates of k are in the reciprocal axes of the conventional cell.", "The remaining notes are on the crystal's structure and ground state.", "In a wide-gap oxide of Ti, V, Nb, Ta, Mo or W, the gap in r²SCAN is typically 0 to 15% below the measured edge of absorption, by our tests."], "caution": "Some of these results are doubtful; see the notes after them.", "structure": {"cell": {"a": 9.762, "c": 9.323}, "sites": [["Y", "18f", 0.0419, 0.2546, 0.6439], ["W", "3a", 0, 0, 0], ["O", "18f", 0.0318, 0.2234, 0.4002], ["O", "18f", 0.0377, 0.1825, 0.8878]], "relaxed_in": "r²SCAN", "starting_structure": "a measured one from the Crystallography Open Database"}, "values": {"refractive_index_at_long_wavelengths": 2.01, "electronic_permittivity": 4.03, "refractive_index_at_589_nm": 2.05, "refractive_index_at_589_nm_by_polarisation": {"across c": 2.07, "along c": 2.02}, "birefringence_at_long_wavelengths": 0.039, "birefringence_at_589_nm": 0.041, "abbe_number": 32, "onset_of_direct_absorption_at_1_per_μm_eV": 4.63, "onset_above_band_gap_eV": 0.07, "onset_of_direct_absorption_at_10_per_μm_eV": 5.15, "direct_absorption_at_589_nm_per_μm": 0, "efficiency_of_an_ideal_solar_cell_0.5_μm_thick_by_direct_absorption_percent": 0.0}, "ground_state": {"method": "r²SCAN", "program": "dft", "energy_above_hull_meV_per_atom": 0, "magnetic_order": "none"}, "notes_on_the_results": {"notes": ["Every transition is moved up by 1.08 eV, which makes the least direct gap 4.63 eV, as in HSE06. The band gap in HSE06 is 4.56 eV, and without phonons nothing is absorbed between the two.", "The transition across r²SCAN's least direct gap, at a point near k = (0.53, 0.27, 0.07), is weak: its Kane energy 2|p|²/m is 0.02 eV, as a mean over polarisations (0.02 across c and 0.01 along c). The first transition at that point whose mean Kane energy is 1 eV or more lies 1.26 eV higher.", "The polarisations' onsets lie close together: their spread, from where one reaches 1 per μm to where all do, is 0.02 eV.", "Up to 12 eV, the mean ε₂, smoothed, has peaks of 4.2 at 5.6 eV, 5.9 at 9.8 eV and 6.3 at 11.4 eV.", "Spin–orbit coupling, which is left out, narrows the least direct gap by 0.10 eV, and may move the onsets by as much."]}, "run_times": {"this_property": ["HSE06 single point with band energies (19 atoms, 3×3×3 k-mesh, bands at 4 k-points): 75 s on 16 vCPUs (Intel Xeon).", "r²SCAN single point with independent-particle optics, 2 runs (19 atoms, 81 k-points): 16 s (1 k-point for the optics, 68 empty bands) and 17 min (91 empty bands) on 4 vCPUs (AMD EPYC).", "Together these used 89 vCPU-minutes."]}}